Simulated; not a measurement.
{"formula": "Ca4As2Te", "space_group": "Fd-3m", "property": "infrared spectrum", "method": {"name": "r²SCAN+rVV10, from the harmonic vibrations at Γ and the Born charges, with the response to a field in r²SCAN", "program": "dft", "known_error": "In our tests of r²SCAN on 200 measured infrared and Raman lines of 41 crystals, half of the frequencies were within 1.6% and nine in ten within 7%, soft ones worst, but no intensity was compared with a measurement."}, "notes": ["By symmetry, the optical modes are A1g + Eg + 3T2g, seen in Raman spectra alone; 4T1u, seen in infrared spectra alone; and 2A2u + 2Eu + T1g + 2T2u, seen in neither.", "Only a few kinds of bond are examined in naming a mode's motion, so it may also stretch others.", "The lines are at their harmonic, transverse frequencies. Stability away from Γ wasn't calculated. Intensities are areas, averaged over directions and for a mole of the formula as it's written. A relative one has the largest as 100, and is null where symmetry forbids the line. Only the main shares of the kinetic energy are given.", "The values leave out spin–orbit coupling.", "The remaining notes are on the crystal's structure and ground state.", "The gap in r²SCAN+rVV10 is typically 20 to 30% too narrow, by our tests."], "caution": "The crystal's structure or ground state is in some doubt; see the notes after the results.", "values": {"infrared_active_lines": 4, "strongest_line_cm-1": 199, "its_intensity_km_per_mol": 1660, "total_intensity_km_per_mol": 1778, "highest_polar_longitudinal_frequency_cm-1": 252, "lines": [{"frequency_cm-1": 59, "symmetry": "T2u", "relative_intensity": null, "raman_active": false, "kinetic_energy": "As 62%, Ca 38%"}, {"frequency_cm-1": 65, "symmetry": "T1u", "relative_intensity": 3, "raman_active": false, "kinetic_energy": "Te 48%, Ca 29%, As 24%"}, {"frequency_cm-1": 70, "symmetry": "T2g", "relative_intensity": null, "raman_active": true, "kinetic_energy": "Te 89%"}, {"frequency_cm-1": 117, "symmetry": "Eu", "relative_intensity": null, "raman_active": false, "kinetic_energy": "As 74%, Ca 26%"}, {"frequency_cm-1": 139, "symmetry": "T1u", "relative_intensity": 0, "raman_active": false, "kinetic_energy": "As 64%, Te 20%, Ca 16%"}, {"frequency_cm-1": 142, "symmetry": "T1g", "relative_intensity": null, "raman_active": false, "kinetic_energy": "Ca 100%", "motion": "stretches Ca–As"}, {"frequency_cm-1": 154, "symmetry": "Eg", "relative_intensity": null, "raman_active": true, "kinetic_energy": "Ca 100%", "motion": "stretches Ca–As"}, {"frequency_cm-1": 172, "symmetry": "A2u", "relative_intensity": null, "raman_active": false, "kinetic_energy": "As 79%, Ca 21%"}, {"frequency_cm-1": 182, "symmetry": "T2u", "relative_intensity": null, "raman_active": false, "kinetic_energy": "Ca 62%, As 38%", "motion": "stretches Ca–As"}, {"frequency_cm-1": 187, "symmetry": "T2g", "relative_intensity": null, "raman_active": true, "kinetic_energy": "Ca 90%", "motion": "stretches Ca–Te and Ca–As"}, {"frequency_cm-1": 191, "symmetry": "Eu", "relative_intensity": null, "raman_active": false, "kinetic_energy": "Ca 74%, As 26%", "motion": "stretches Ca–As"}, {"frequency_cm-1": 199, "symmetry": "T1u", "relative_intensity": 100, "raman_active": false, "kinetic_energy": "Ca 51%, As 48%", "motion": "stretches Ca–As"}, {"frequency_cm-1": 218, "symmetry": "T1u", "relative_intensity": 4, "raman_active": false, "kinetic_energy": "Ca 68%, As 30%", "motion": "stretches Ca–As"}, {"frequency_cm-1": 222, "symmetry": "T2g", "relative_intensity": null, "raman_active": true, "kinetic_energy": "Ca 99%"}, {"frequency_cm-1": 243, "symmetry": "A2u", "relative_intensity": null, "raman_active": false, "kinetic_energy": "Ca 79%, As 21%", "motion": "stretches Ca–As"}, {"frequency_cm-1": 262, "symmetry": "A1g", "relative_intensity": null, "raman_active": true, "kinetic_energy": "Ca 100%", "motion": "stretches Ca–Te and Ca–As"}]}, "structure": {"origin_choice": 2, "cell": {"a": 12.483}, "sites": [["Ca", "32e", 0.2323, 0.2323, 0.2323], ["As", "16c", 0, 0, 0], ["Te", "8b", 0.375, 0.375, 0.375]], "relaxed_in": "r²SCAN+rVV10", "starting_structure": "a calculated one from the Alexandria database"}, "ground_state": {"method": "r²SCAN+rVV10", "program": "dft", "energy_above_hull_meV_per_atom": 107, "magnetic_order": "none"}, "notes_on_the_results": {"notes": ["The Born charges, as means over directions and each element's atoms, are 1.91 for Ca, −2.71 for As and −2.23 for Te. A flat surface's strongest phonon polariton, at which the permittivity is −1, lies at 244 cm⁻¹.", "The remaining notes are on the crystal's structure and ground state.", "The crystal lies 107 meV per atom above another structure of this formula, one from our own calculations in space group I-42d."]}, "run_times": {"this_property": ["r²SCAN+rVV10 finite-difference Γ-point phonons with their ground state (14 atoms, 3×3×3 k-mesh): 51 s on 16 vCPUs (Intel Xeon).", "r²SCAN DFPT permittivity and Born charges with their ground state (14 atoms, 3×3×3 k-mesh, further k-points of its own for the field's response): 16 s on 16 vCPUs (Intel Xeon).", "Together these used 18 vCPU-minutes."]}}